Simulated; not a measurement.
{"formula": "Rb3K2InBr6", "space_group": "C2/m", "property": "band gap", "method": {"name": "HSE06, without phonons or spin–orbit coupling, but for the values that name the coupling", "program": "dft", "known_error": "In our tests on 31 oxides and halides of Zn, Cd, Ga, In, Ge, Sn or Sb, HSE06's gap was nearly always narrower than the measured one, by 0.55 eV on average."}, "notes": ["Coordinates of k are in the reciprocal axes of the conventional cell."], "structure": {"cell": {"a": 20.612, "b": 4.734, "c": 9.479, "beta": 102.95}, "sites": [["Rb", "2a", 0, 0, 0], ["Rb", "4i", 0.335, 0, 0.6649], ["K", "4i", 0.3327, 0, 0.1651], ["In", "2c", 0, 0, 0.5], ["Br", "4i", 0.1652, 0, 0.5933], ["Br", "4i", 0.1692, 0, 0.0779], ["Br", "4i", 0.4959, 0, 0.2538]], "relaxed_in": "r²SCAN+rVV10", "starting_structure": "a calculated one from the Alexandria database"}, "values": {"band_gap_eV": 3.97, "gap_type": "indirect", "valence_top_at": "zone-boundary point k = (0.5, 0.5, −0.5)", "conduction_bottom_at": "zone-boundary point k = (1, 0, −0.5)", "least_direct_gap_eV": 4.02, "least_direct_gap_at": "zone-boundary point k = (1, 0, −0.5)", "band_gap_with_spin_orbit_eV": 3.94}, "ground_state": {"method": "r²SCAN+rVV10", "program": "dft", "energy_above_hull_meV_per_atom": 22, "band_gap_eV": 3.45, "magnetic_order": "none"}, "notes_on_the_results": {"notes": ["The gap with spin–orbit coupling is HSE06's, less the 0.03 eV that the coupling takes from the gap in r²SCAN on this structure."]}, "run_times": {"this_property": ["HSE06 single point with band energies (12 atoms, 15 k-points, bands at 7 k-points): 10 s on 16 vCPUs (AMD EPYC).", "r²SCAN single point, 2 runs (12 atoms): 17 s (25 k-points) and 30 s (96 k-points) on 4 vCPUs (Intel Xeon).", "r²SCAN single point with band energies, 2 runs (12 atoms, 25 k-points): 5 s (bands at 51 k-points) and 10 s (bands at 75 k-points) on 16 vCPUs.", "r²SCAN single point with band energies (12 atoms, 25 k-points, bands at 15 k-points): 24 s on 4 vCPUs (Intel Xeon).", "r²SCAN+SOC single point with band energies (12 atoms, 25 k-points, with a search for the band edges over many further k-points): 18 s on 16 vCPUs (Intel Xeon).", "Together these used 16 vCPU-minutes.", "Of these, the runs added for a study of the band edges with spin–orbit coupling (methods run: r²SCAN, r²SCAN+SOC) used 14 vCPU-minutes.", "A calculation may also rest on runs that weren't added for it."]}}